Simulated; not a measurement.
{"formula": "Ag2CdSnSe2S2", "space_group": "C2", "property": "spin–orbit splittings at the band edges", "method": {"name": "r²SCAN with spin–orbit coupling", "program": "dft", "known_error": "In our tests on 11 semiconductors with no atom heavier than tellurium, r²SCAN's split-off energies were typically 5% under the measured ones (in Carrier and Wei, arXiv:cond-mat/0403409), while its gaps are usually too narrow, and its spin splittings have had only one test against measurement (Sakano et al., arXiv:1205.3005)."}, "notes": ["The bands, and so the gap, were made self-consistent with spin–orbit coupling, with no atom moved.", "The remaining notes are on the crystal's structure and ground state.", "r²SCAN+rVV10 puts Cu's and Ag's filled d levels too high, so such a compound's gap is typically 0.6 to 1.1 eV too narrow, and can close."], "caution": "Some of these results are doubtful; see the notes after them.", "structure": {"cell": {"a": 13.42, "b": 5.813, "c": 5.84, "beta": 115.35}, "sites": [["Ag", "4c", 0.2498, 0, 0.2867], ["Cd", "2a", 0, 0.5089, 0], ["Sn", "2b", 0, 0.0143, 0.5], ["Se", "4c", 0.1295, 0.7674, 0.867], ["S", "4c", 0.1168, 0.2491, 0.372]], "relaxed_in": "r²SCAN+rVV10", "starting_structure": "a calculated one from the Open Quantum Materials Database"}, "values": {"r²SCAN_gap_without_the_coupling_eV": 0.44, "r²SCAN_gap_with_the_coupling_eV": 0.42, "valence_top_at": "Γ", "conduction_bottom_at": "Γ", "valence_spin_splitting_meV": 0, "valence_spin_splitting_coefficient_α_eV_Å": 0.21, "conduction_spin_splitting_meV": 0, "conduction_spin_splitting_coefficient_α_eV_Å": 0.28}, "ground_state": {"method": "r²SCAN+rVV10", "program": "dft", "energy_above_hull_meV_per_atom": 20, "magnetic_order": "none"}, "notes_on_the_results": {"notes": ["r²SCAN's gap with the coupling, 0.42 eV, is well under HSE06's with spin–orbit coupling, 0.99, which can make the spin splittings many times too large.", "Without the coupling, neither edge is a threefold level that lies clear of the other bands, so no split-off energy is given.", "Spins at the valence edge: the band's two branches lie within 1 meV of each other. Near Γ they part by 2αk, with a linear coefficient α of 0.21 eV Å roughly along [0 0 1], 0.15 along [0 1 0], and next to nothing at right angles to both. The spins keep mostly to one axis, roughly along [1 0 0]. Their component along it makes up 97% of their squared length, with each direction of k weighted by its splitting squared. By the same measure, Rashba's pattern makes up 50%. But the spin–orbit field that splits the branches keeps less to one axis than the spins do, since they follow it more fully along some axes than along others. The field's share, which is the largest α² over the sum of α² along α's three principal axes, is 65%, and counts as the overall share.", "Spins at the conduction edge: the band's two branches lie within 1 meV of each other. Near Γ they part by 2αk, with a linear coefficient α of 0.28 eV Å roughly along [1 0 −3], 0.19 along [0 1 0], and 0.13 at right angles to both. The spins mix Rashba's pattern with Dresselhaus's. Their component along any one axis makes up at most 60% of their squared length, with each direction of k weighted by its splitting squared. By the same measure, Rashba's pattern makes up 50%."]}, "run_times": {"this_property": ["r²SCAN single point, 2 runs (8 atoms): 11 s (48 k-points) and 24 s (200 k-points) on 4 vCPUs (AMD EPYC).", "r²SCAN single point with band energies (8 atoms, 120 k-points, bands at 194 k-points): 16 s on 16 vCPUs (AMD EPYC).", "r²SCAN single point with band energies (8 atoms, 120 k-points, bands at 5 k-points): 17 s on 4 vCPUs (AMD EPYC).", "r²SCAN+SOC single point with band energies (8 atoms, 75 k-points, with a search for the band edges over many further k-points): 37 s on 16 vCPUs (AMD EPYC).", "Together these used 18 vCPU-minutes."]}}